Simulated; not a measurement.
{"formula": "LiTi2O4", "space_group": "Fd-3m", "property": "sound speeds, the Debye temperature, and rough estimates of the thermal conductivity", "method": {"name": "Christoffel's equation for sound, starting from the crystal as relaxed in vdW-DF3-opt2", "program": "VASP 6.6.1", "run_in": "vdW-DF3-opt2", "by_quantity": ["Debye temperature, longitudinal speed of sound, transverse speed of sound: vdW-DF3-opt2, from the elastic constants"], "in_general": "The elastic constants, from strained cells in the ground state's own method, give the speeds and the Debye temperature. Cahill's model gives the conductivity of a glass, and Slack's formula a rough one for the crystal, with no scattering calculated and the anharmonicity guessed from Poisson's ratio. In our test on 51 measured crystals, with r²SCAN's elastic constants, Slack's was typically off by a factor of 2.6, either way. The ground state's own program gives the stresses. Our own scripts fit the elastic constants to them, and apply the published formulas."}, "values": {"longitudinal_sound_speed_of_a_polycrystal_in_km/s": 7.82, "shear_sound_speed_of_a_polycrystal_in_km/s": 4.3, "Debye_mean_of_the_sound_speeds_in_km/s": 4.76, "highest_sound_speed_in_any_direction_in_km/s": 8.19, "lowest_sound_speed_in_any_direction_in_km/s": 3.65, "acoustic_impedance_of_a_polycrystal_in_MRayl": 29.4, "Debye_temperature_from_the_elastic_constants_in_K": 648, "least_lattice_thermal_conductivity_at_300_K_by_Cahill's_model_in_W/(m_K)": 1.43, "lattice_thermal_conductivity_at_300_K_by_Slack's_formula_in_W/(m_K)": null}, "structure": {"origin_choice": 2, "cell": {"a": 8.378}, "sites": [["Li", "8a", 0.125, 0.125, 0.125], ["Ti", "16d", 0.5, 0.5, 0.5], ["O", "32e", 0.262, 0.262, 0.262]], "relaxed_in": "vdW-DF3-opt2", "starting_structure": "a measured one from the Crystallography Open Database"}, "notes_on_the_results": {"notes": ["Sound, from the elastic constants by VASP's vdW-DF3-opt2: in a polycrystal 7.82 km/s lengthwise and 4.30 in shear, from a bulk modulus of 138 GPa, a shear modulus of 69.5 GPa and a density of 3.76 g/cm³. Its acoustic impedance is 29.4 MRayl.", "The three waves' speeds in km/s are 7.37, 4.79 and 4.79 along a. Over all directions they range from 3.65 to 8.19.", "Debye temperature: 648 K, from a mean speed of 4.76 km/s, which is over the single crystal's directions and weights the slowest waves most.", "Cahill's model gives 1.43 W/(m K) at 300 K for the conductivity that its lattice would have as a glass, which is roughly the least that it could have.", "In vdW-DF3-opt2 it is a metal, whose electrons carry and scatter heat, so Slack's estimate is left out."]}, "run_times": {"this_calculation": ["The learned potential PET-OMat, finite-difference Hessian to precondition DFT's relaxation, 2 runs (14 atoms): 9 s each on 4 vCPUs (AMD EPYC).", "VASP, vdW-DF3-opt2 relaxation in a fixed cell for the elastic constants, 2 runs (14 atoms, 10×10×10 k-mesh, 3 steps): 14 min each on 16 vCPUs.", "Together these used 7.4 vCPU-hours."]}}